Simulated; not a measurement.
{"material": "amorphous In₈₁Ge₁₉ oxide", "family": "amorphous oxide semiconductors", "design": {"base": "In", "second": "Ge", "second_percent": 19, "third": null, "third_percent": 0, "fourth": null, "fourth_percent": 0}, "nominal_atomic_percent": {"Ge": 7.32, "In": 31.21, "O": 61.46}, "method": "One cell of this glass, which learned potentials quenched from the melt and DFT then relaxed. One cell's values scatter about the glass's. Springs kept the hot anions from pairing. So fast a quench leaves more disorder than a real glass has, and the composition may really crystallise or unmix. VASP then calculated the cells in r²SCAN+rVV10 at one k-point, without spin. A cell counts as relaxed if no force is over 0.15 eV/Å. A learned potential proposes how the ions follow a strain or a field, and directions in which it slides are pinned. That can leave one cell's modulus a fifth too high. The moduli are Voigt's averages, an upper bound. Neighbours are counted within 1.32 times the cation's usual distance to its three nearest anions, and their means are over the cations. The mean bond length averages each kind of bond's median. The formation energy is from the elements' crystals and molecules, whose runs had their own cutoff and k-meshes, with no correction. The electrons' responses are plain r²SCAN's. ε∞ is from our DFT code, by perturbation theory on a 3×3×3 mesh, with the cells as VASP had relaxed them. The ions' part of κ is VASP's, with Born charges from a finite field at one k-point. The spectrum is VASP's, of independent electrons on a 3×3×3 mesh, with the empty bands raised by HSE06's shift. Tauc's line is fitted where α is 30,000 to 200,000 per cm, and no gap is given where it ends well below the cells' lowest transitions. The index is at 633 nm, from our DFT code's ε∞, with that spectrum's dispersion.", "check_against_measurements": {"summary": "Against measurements on dense films and bulk glasses of oxides and oxynitrides, this method's mean error, and its root-mean-square error in a change, were: density 1% low and 5% (45 cases); Young's modulus 18% low and 21% (29 cases); index 1% high and 3% (34 cases); dielectric constant κ 3% low and 37% (76 cases); Tauc gap 13% low and 23% (31 cases, and 1 with no value). Over amorphous materials of all sorts, they were 1% high and 2% for 50 bond lengths, and 1% high and 13% for 53 coordination numbers. No formation energy or thermal conductivity was compared. Those cases had ε∞ from VASP's finite field at one k-point, so the index and κ with our DFT code's ε∞ haven't been compared with measurements.", "properties": {"density": {"bar": "met", "least_change_taken_as_resolved": "12%"}, "Young's modulus": {"bar": "missed, with an error in a change of 21% (23% among films), against a bar of 11% and 64% for predicting no change", "least_change_taken_as_resolved": "26%"}, "refractive index": {"bar": "missed, with an error in a change of 4.1% among films, against a bar of 3.5% and 19% for predicting no change", "least_change_taken_as_resolved": "7%"}, "dielectric constant κ": {"bar": "missed, with an error in a change of 37% (45% among films), against a bar of 15% and 90% for predicting no change", "least_change_taken_as_resolved": "57%"}, "mean bond length": {"bar": "missed, with an error in a change of 2.7% among films, against a bar of 2% and 22% for predicting no change", "least_change_taken_as_resolved": "4%"}, "mean coordination number": {"bar": "missed, with an error in a change of 13% (15% among films), against a bar of 10% and 69% for predicting no change", "least_change_taken_as_resolved": "17%"}}}, "atoms_in_the_cell": {"Ge": 8, "In": 32, "O": 64}, "density_g_per_cm3": 6.415, "youngs_modulus_gpa": 96.933, "mean_coordination": 5.45, "mean_bond_length_angstrom": 2.096, "formation_energy_ev_per_atom": -1.795, "static_dielectric_constant": 14.682, "refractive_index": 2.104, "bulk_modulus_gpa": 99.965, "shear_modulus_gpa": 36.213, "electronic_dielectric_constant": 4.198, "hse06_gap_between_levels_at_gamma_ev": 2.36, "failures": [], "structure_from_the_learned_potential": {"cubic_cell_side_angstrom": 11.113, "positions_angstrom": {"Ge": [[3.567, 5.494, 9.727], [4.624, 0.814, 0.875], [0.24, 8.241, 4.628], [5.598, 8.786, 3.452], [8.479, 0.635, 4.557], [4.626, 1.009, 7.537], [8.312, 3.371, 8.615], [9.677, 4.543, 2.429]], "In": [[1.442, 5.151, 3.685], [9.255, 6.97, 8.854], [4.894, 1.002, 4.294], [4.385, 8.638, 8.596], [1.826, 10.859, 6.693], [6.193, 5.869, 7.317], [7.216, 3.624, 4.322], [8.438, 7.178, 3.445], [2.051, 10.053, 10.971], [6.929, 10.92, 9.182], [2.328, 10.274, 3.164], [9.678, 5.496, 6.072], [5.624, 3.221, 10.095], [0.349, 2.207, 1.147], [6.686, 9.285, 6.126], [1.431, 4.745, 7.172], [7.898, 5.041, 0.05], [10.171, 10.454, 2.053], [9.752, 9.798, 6.961], [1.121, 7.715, 8.668], [4.132, 3.943, 5.121], [0.77, 2.131, 4.349], [3.403, 7.472, 5.71], [10.5, 2.048, 7.201], [7.236, 8.724, 0.248], [10.542, 7.517, 1.093], [8.008, 1.72, 1.141], [10.266, 10.882, 9.931], [2.327, 2.162, 9.681], [3.694, 7.33, 1.685], [4.337, 4.171, 1.823], [0.158, 4.637, 10.19]], "O": [[5.764, 9.334, 9.955], [3.01, 11.014, 4.931], [0.353, 9.034, 3.069], [2.665, 8.452, 9.857], [1.257, 1.764, 6.268], [3.66, 0.225, 10.689], [0.357, 4.438, 5.422], [7.06, 1.595, 4.921], [0.705, 3.285, 8.541], [5.875, 4.745, 0.493], [3.217, 5.419, 6.278], [2.999, 0.818, 8.157], [9.925, 1.422, 5.146], [8.628, 5.955, 1.773], [10.959, 6.697, 10.379], [11.021, 6.008, 2.528], [5.728, 1.484, 8.824], [3.939, 8.334, 3.83], [8.523, 10.136, 5.264], [5.989, 4.822, 5.515], [3.778, 3.783, 9.237], [2.585, 8.729, 7.229], [4.058, 0.349, 2.46], [5.261, 3.064, 3.462], [9.974, 4.022, 0.69], [8.53, 0.362, 2.832], [7.846, 9.638, 7.791], [5.204, 10.483, 7.275], [9.225, 4.756, 9.37], [4.272, 2.524, 0.567], [11.036, 6.302, 7.525], [8.359, 10.314, 10.539], [3.477, 5.679, 2.989], [0.824, 0.683, 2.676], [9.815, 7.511, 4.984], [5.701, 8.307, 1.759], [1.553, 7.104, 4.732], [5.935, 10.278, 4.288], [2.522, 3.324, 3.897], [3.376, 5.774, 0.331], [11.054, 3.415, 2.915], [11.012, 0.084, 7.933], [8.849, 1.649, 8.587], [7.668, 2.954, 10.526], [7.871, 7.019, 10.391], [2.65, 9.05, 1.554], [8.22, 3.31, 2.481], [9.869, 0.988, 0.646], [8.136, 6.615, 7.113], [4.585, 2.046, 6.127], [1.016, 0.731, 10.515], [6.699, 4.135, 8.448], [8.862, 8.631, 1.884], [0.367, 9.566, 5.762], [1.986, 5.751, 9.01], [10.401, 8.76, 8.683], [11.109, 9.483, 0.361], [4.793, 6.444, 8.924], [1.588, 3.444, 0.096], [6.332, 0.587, 0.663], [8.826, 5.082, 4.165], [9.042, 3.637, 6.937], [5.275, 7.788, 6.729], [6.736, 7.804, 4.372]]}}, "structure_relaxed_by_dft": {"cubic_cell_side_angstrom": 11.097, "positions_angstrom": {"Ge": [[3.552, 5.501, 9.719], [4.636, 0.766, 0.86], [0.237, 8.219, 4.621], [5.584, 8.794, 3.438], [8.466, 0.624, 4.549], [4.623, 1.02, 7.52], [8.272, 3.364, 8.6], [9.656, 4.527, 2.439]], "In": [[1.439, 5.135, 3.687], [9.233, 6.975, 8.85], [4.87, 1.005, 4.289], [4.388, 8.671, 8.597], [1.825, 10.868, 6.692], [6.167, 5.881, 7.309], [7.214, 3.607, 4.337], [8.408, 7.17, 3.443], [2.063, 10.019, 10.968], [7.0, 10.968, 9.154], [2.325, 10.232, 3.167], [9.652, 5.494, 6.073], [5.599, 3.223, 10.079], [0.358, 2.203, 1.145], [6.678, 9.267, 6.113], [1.426, 4.727, 7.165], [7.883, 5.036, 0.057], [10.152, 10.44, 2.046], [9.746, 9.782, 6.927], [1.129, 7.714, 8.646], [4.131, 3.96, 5.098], [0.796, 2.102, 4.34], [3.398, 7.472, 5.716], [10.469, 2.056, 7.181], [7.227, 8.736, 0.244], [10.538, 7.514, 1.111], [8.007, 1.718, 1.132], [10.287, 10.843, 9.917], [2.312, 2.176, 9.656], [3.689, 7.294, 1.696], [4.313, 4.129, 1.822], [0.148, 4.64, 10.184]], "O": [[5.819, 9.358, 9.894], [2.981, 11.032, 4.917], [0.329, 8.995, 3.05], [2.679, 8.414, 9.855], [1.265, 1.799, 6.277], [3.704, 0.134, 10.655], [0.349, 4.432, 5.417], [7.056, 1.586, 4.954], [0.677, 3.279, 8.544], [5.86, 4.728, 0.509], [3.211, 5.415, 6.278], [2.998, 0.824, 8.158], [9.926, 1.397, 5.139], [8.616, 5.948, 1.775], [10.928, 6.695, 10.373], [11.014, 5.987, 2.522], [5.715, 1.493, 8.818], [3.923, 8.342, 3.834], [8.522, 10.088, 5.219], [5.988, 4.825, 5.508], [3.757, 3.787, 9.207], [2.579, 8.747, 7.226], [4.05, 0.318, 2.452], [5.266, 3.04, 3.45], [9.954, 4.004, 0.69], [8.513, 0.371, 2.82], [7.851, 9.654, 7.76], [5.188, 10.482, 7.216], [9.202, 4.749, 9.347], [4.255, 2.481, 0.549], [11.012, 6.3, 7.514], [8.384, 10.3, 10.531], [3.495, 5.655, 3.015], [0.826, 0.662, 2.671], [9.792, 7.496, 4.985], [5.677, 8.31, 1.741], [1.557, 7.085, 4.731], [5.937, 10.285, 4.273], [2.53, 3.308, 3.874], [3.353, 5.742, 0.35], [11.033, 3.39, 2.923], [10.992, 0.101, 7.91], [8.762, 1.618, 8.541], [7.65, 2.943, 10.502], [7.851, 7.013, 10.385], [2.617, 8.992, 1.564], [8.201, 3.296, 2.488], [9.868, 0.991, 0.631], [8.111, 6.622, 7.108], [4.562, 2.07, 6.115], [1.048, 0.728, 10.505], [6.663, 4.146, 8.434], [8.835, 8.628, 1.884], [0.382, 9.563, 5.738], [1.968, 5.747, 8.994], [10.396, 8.764, 8.664], [0.01, 9.463, 0.36], [4.782, 6.458, 8.93], [1.595, 3.455, 0.104], [6.351, 0.552, 0.674], [8.812, 5.071, 4.168], [9.008, 3.627, 6.919], [5.259, 7.789, 6.727], [6.705, 7.79, 4.368]]}}, "run_times": ["r²SCAN response to a field in our DFT code, 4 runs (101 to 104 atoms): 28 to 32 s each on one H100."]}